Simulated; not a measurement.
{"formula": "Cs2UI4Cl2", "space_group": "C2/m", "property": "Bader charges", "method": {"name": "r²SCAN+U (U = 1 eV on uranium), with Bader's analysis of the density", "program": "our DFT code", "known_error": "In our tests on over 100 crystals, our DFT code's and VASP's mean charges of an element differed by 0.01 e in the median, and by about 0.3 e at most, in perchlorates, where our DFT code's match a calculation with all the electrons."}, "notes": ["A Bader charge is not an oxidation state: in a salt it's usually smaller, and in an alloy it also counts how the atoms share the space.", "Our own script averages the atoms' charges, and gives any maximum of the density on a bond between two like atoms of a non-metal or metalloid to those atoms.", "The values leave out spin–orbit coupling.", "The remaining notes are on the crystal's structure and ground state.", "The ground state's moments on uranium are the spins alone, without the orbital moments that spin–orbit coupling brings. The real moments on uranium, and their order, may be quite different, or they may vanish.", "In our tests on UO₂, CeO₂ and CeF₃, the gap in r²SCAN+U was about 1 to 3 eV too narrow (against the measured gaps in Chen and Kaltsoyannis, J. Phys. Chem. C 126, 11426, 2022; Lukens et al., Chemical Science, 2023; and Itoh et al., Journal of Luminescence, 2009).", "With spin–orbit coupling a gap in r²SCAN+U is usually too narrow, so it needn't be nearer the real one than the gap without.", "r²SCAN+U can choose the wrong magnetic order, or give one to a crystal that really has none."], "caution": "The crystal's structure or ground state is in some doubt; see the notes after the results.", "structure": {"cell": {"a": 13.663, "b": 8.532, "c": 6.822, "beta": 97.78}, "sites": [["Cs", "4i", 0.3411, 0, 0.706], ["U", "2a", 0, 0, 0], ["I", "8j", 0.1026, 0.2537, 0.7869], ["Cl", "4i", 0.1462, 0, 0.2816]], "relaxed_in": "r²SCAN+U (U = 1 eV on uranium)", "starting_structure": "a calculated one from the Alexandria database"}, "values": {"mean_charges_e": {"Cs": 0.86, "U": 2.19, "I": -0.64, "Cl": -0.67}, "mean_basin_volumes_Å3": {"Cs": 41.9, "U": 20.9, "I": 53.7, "Cl": 36.3}}, "ground_state": {"method": "r²SCAN+U", "program": "our DFT code", "energy_above_hull_meV_per_atom": 8, "magnetic_order": "ferromagnetic", "kind_of_order_is_decided_in_this_method": false}, "notes_on_the_results": {"notes": ["The remaining notes are on the crystal's structure and ground state.", "The magnetic order is undecided, since the lowest states are too close to rank with confidence.", "The gap depends on the order: in r²SCAN+U and on the same k-points, another state, with opposed spins and no net moment, has a gap that is 0.14 eV wider."]}, "run_times": {"this_property": ["Our DFT code, r²SCAN+U single point with Bader charges (9 atoms, 144 k-points, spin-polarised): 83 s on 16 vCPUs (Intel Xeon)."]}}